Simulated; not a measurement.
{"formula": "Ta2Pd3Se8", "space_group": "Pbam", "property": "point defect", "of": {"defect": "Pd vacancy", "site": ["Pd", "2a", 0, 0, 0]}, "method": {"name": "r²SCAN supercell at one k-point, searched from several starting structures in PBEsol, corrected for its size, and set against HSE06's band edges", "program": "VASP 6.6.1, with our DFT code for the band edges and the permittivity, and pydefect 0.10.1 for the correction"}, "caution": "Some of these results are doubtful; see the notes after them.", "structure": {"cell": {"a": 11.053, "b": 15.456, "c": 3.583}, "sites": [["Pd", "2a", 0, 0, 0], ["Pd", "4g", 0.1406, 0.2782, 0], ["Ta", "4h", 0.2007, 0.8769, 0.5], ["Se", "4g", 0.0322, 0.8434, 0], ["Se", "4g", 0.2223, 0.9996, 0], ["Se", "4h", 0.0679, 0.3759, 0.5], ["Se", "4h", 0.2334, 0.7134, 0.5]], "relaxed_in": "r²SCAN", "starting_structure": "a calculated one from the Materials Project"}, "values": {"host_band_gap_eV": 1.24, "stable_charges": [2, 1, 0, -1], "transition_levels": [{"charges": "+2/+1", "above_valence_band_eV": 0.35, "below_conduction_band_eV": 0.88}, {"charges": "+1/0", "above_valence_band_eV": 0.56, "below_conduction_band_eV": 0.68}, {"charges": "0/-1", "above_valence_band_eV": 0.7, "below_conduction_band_eV": 0.54}], "formation_energy_with_fermi_level_at_valence_band_top_eV": {"+2": 0.31, "+1": 0.67, "0": 1.23, "-1": 1.93, "-2": 3.26}, "formation_energy_with_fermi_level_in_mid_gap_eV": 1.23, "growth_for_these_energies": {"favours_the_defect": "most", "chemical_potentials_from_elements_at_0_K_eV": {"Pd": -1.08}, "in_equilibrium_with": ["elemental Se", "solid Ta₂PdSe₆ from the Materials Project"]}, "opposite_growth": {"chemical_potentials_from_elements_at_0_K_eV": {"Pd": -0.14}, "in_equilibrium_with": ["solid Pd₁₇Se₁₅ from the Materials Project", "solid TaPd₈ from OQMD"], "adds_to_formation_energy_eV": 0.95}, "unpaired_electrons": {"+2": 0, "+1": 1, "0": null, "-1": 1}, "capture_of_a_carrier": {"charge_before": 1, "captures": "electron", "zero_phonon_line_eV": 0.68, "relaxation_energy_eV": 0.31, "mean_phonon_energy_meV": 17, "huang_rhys_factor": 17.7, "classical_barrier_to_nonradiative_capture_eV": 0.11, "emission_peak_if_radiative_eV": 0.37, "emission_width_at_300_K_eV": 0.3}}, "ground_state": {"method": "r²SCAN", "program": "our DFT code", "energy_above_hull_meV_per_atom": 0, "magnetic_order": "none"}, "notes_on_the_results": {"notes": ["Charges from +2 to −2 were calculated, in a supercell of 78 atoms whose images lie 10.7 Å apart. There, at one mean-value k-point, away from Γ, VASP relaxed 29 defect structures with PBEsol, and then, with r²SCAN, the best at each charge that the defect held. A relaxation stops, often at its first step in the second functional, once it is predicted to gain under 4 meV more in the first or 8 meV in the second, and that gain is counted. One that runs out of steps may have up to 50 meV left. The size correction (after Kumagai and Oba) uses a static permittivity of 11.5 to 17.7 by axis. Of two sites it is on the one that is lowest at a charge of −2, by 0.50 eV in PBEsol. Its other charges were started only there, and on another site its levels may differ.", "Aligned by the mean electrostatic potential, HSE06's valence-band top lies 0.27 eV below r²SCAN's, and its conduction-band bottom 0.18 eV above r²SCAN's, whose gap is 0.79 eV with the supercell's settings. These values leave out spin–orbit coupling, which narrows the ground state's gap by 0.02 eV. Unless it is said below, a deep level stays put while those edges move, so its depth changes by that edge's shift.", "At a charge of −1, with one unpaired electron and 61% of the atoms' spin on four Se, its 4 nearest Se (at first 2.45 Å away) move about 0.1 Å inwards. At a charge of 0, with two unpaired electrons and 62% of the atoms' spin on four Se, its 4 nearest Se (at first 2.45 Å away) move about 0.15 Å inwards. At a charge of +1, with one unpaired electron and 58% of the atoms' spin on two Se, its 4 nearest Se (at first 2.45 Å away) move by 0.1 to 0.5 Å inwards. At a charge of +2, its 4 nearest Se (at first 2.45 Å away) move by up to 0.6 Å inwards.", "At a charge of +1 the defect can capture an electron from the conduction-band bottom, which frees 0.68 eV. The atoms then move, by 3.5 amu^½ Å in mass-weighted distance, and give 0.31 eV to phonons, so the emission peaks at 0.37 eV. By the forces that set off that motion, the phonons' mean energy is 17 meV, and so the Huang–Rhys factor is 18. That makes the band 0.17 eV wide at half its height in the cold, and 0.30 eV at 300 K. The two states' parabolas cross 0.11 eV up, which is the classical barrier to capture without light. Any error in HSE06's gap passes into these energies. Stiff modes rule the phonons' mean energy, so the Huang–Rhys factor is a lower bound. In our tests in GaN, this method's emission peaks were 0.15 to 0.9 eV too low.", "At a charge of 0 or above, the vacancy's holes can bond the anions around it in many ways. So further starting structures brought those anions together, or moved one towards the empty site. The most promising new structures, if any, were also relaxed in r²SCAN, and count where it finds them clearly lower. A still lower one isn't ruled out. The spin isn't settled, since with no unpaired electrons the charge of 0 lies only about 0.01 eV higher than with two.", "At a charge of −2, where it isn't stable, the last carriers may be the band's own, which only so small a cell holds near the defect. The charges +1 and 0 are stable by 0.10 eV at most, which is within this method's error, so they may not all be stable. Each charge's spin was chosen at a k-point that splits degenerate levels, and in PBEsol unless another came close there, so a higher one may be the true one.", "The remaining notes are on the crystal's structure and ground state.", "At its size, the gap in r²SCAN is typically 20 to 40% too narrow, by our tests, and can be under half the real one."], "on_the_method": {"known_error": "This sort of defect wasn't checked systematically, but donors' levels deeper than 0.1 eV were 0.4 eV from measured ones on average, and anion vacancies' 0.6 eV; formation energies were 0.5 eV off for Schottky and Frenkel pairs, nearly all in halides, and a like calculation of neutral oxygen vacancies was 0.8 eV off."}}, "run_times": {"this_property": ["Our DFT code, r²SCAN single point (26 atoms, 20 k-points): 28 s on 4 vCPUs (AMD EPYC).", "Our DFT code, HSE06 single point with band energies (26 atoms, 24 k-points, bands at 5 k-points): 6.0 min on 32 vCPUs (AMD EPYC).", "Our DFT code, HSE06 single point (26 atoms, 24 k-points): 4.1 min on 32 vCPUs (AMD EPYC).", "Our DFT code, r²SCAN single point with band energies (26 atoms, 32 k-points, bands at 4 k-points): 44 s on 4 vCPUs (AMD EPYC).", "Our DFT code, r²SCAN DFPT Γ-point phonons, permittivity and Born charges with their ground state (26 atoms, 40 k-points, 144-point k-mesh for the density and further k-points of its own for the field's response): 18 s on one H100 GPU.", "pydefect, finite-size charge corrections, 26 runs: 2 to 4 s each on 4 vCPUs, summing to 70 s.", "Its runs, timed or not, include those on the perfect crystal, and any on an element, but not those behind its hull of competing phases."]}}